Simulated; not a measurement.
{"formula": "C2H12Cl6N6Sn", "space_group": "C2/c", "property": "Mössbauer parameters", "of": {"nucleus": "119Sn"}, "method": {"name": "r²SCAN+rVV10", "program": "dft", "known_error": "In our tests its isomer shifts missed 27 measured ones by 0.12 mm/s on average, and its splittings were typically a quarter off, and too large for tin(II)."}, "notes": ["The parameters are for atoms at rest. Velocities are for the γ ray of 23.87 keV. The splitting has the sign of eQVzz, for the excited level's tabulated quadrupole moment Q of −132 mb (Stone, IAEA, INDC(NDS)-0833, 2021).", "The isomer shift is against CaSnO₃ or SnO₂, from the density at the nucleus by a straight line that is fitted to the measured shifts of 27 sites. How well it ranks similar crystals hasn't been tested.", "Spin–orbit coupling is left out, which can move the gradients at and beside Sn. In our tests it moved some heavy elements' by next to nothing, and Bi's in Bi₂Se₃ by over half.", "The remaining notes are on the crystal's structure and ground state.", "In a crystal of molecules, the gap in r²SCAN+rVV10 was typically 35 to 45% narrower than by G₀W₀ in our tests."], "values": {"sites": {"Sn": {"isomer_shift_mm_per_s": 0.65, "quadrupole_splitting_mm_per_s": -0.04, "Vzz_1e21_V_per_m2": 0.42, "asymmetry": 0.64, "Vzz_axis": "at 52° to its shortest bond (to Cl)"}}}, "structure": {"cell": {"a": 15.005, "b": 8.653, "c": 13.167, "beta": 122.63}, "sites": [["Sn", "4e", 0, 0.1494, 0.25], ["C", "8f", 0.1168, 0.3505, 0.6435], ["N", "8f", 0.0291, 0.3499, 0.6454], ["N", "8f", 0.1613, 0.2175, 0.6434], ["N", "8f", 0.1613, 0.4837, 0.6446], ["H", "8f", 0.0088, 0.2499, 0.862], ["H", "8f", -0.0071, 0.4497, 0.643], ["H", "8f", 0.1208, 0.1174, 0.6267], ["H", "8f", 0.1314, 0.4141, 0.15], ["H", "8f", 0.2202, 0.2172, 0.6275], ["H", "8f", 0.2283, 0.4861, 0.6439], ["Cl", "8f", 0.0778, 0.1496, 0.1275], ["Cl", "8f", 0.1267, 0.0488, 0.8811], ["Cl", "8f", 0.1255, 0.3528, 0.3755]], "relaxed_in": "r²SCAN+rVV10", "starting_structure": "a measured one from the Crystallography Open Database"}, "ground_state": {"method": "r²SCAN+rVV10", "program": "dft", "energy_above_hull_meV_per_atom": 23, "magnetic_order": "none"}, "notes_on_the_results": {"notes": ["By Löwdin's projections, Sn's valence shell holds 1.05 s and 1.78 p electrons, of which the p orbital along the axis of Vzz holds 0.59 electrons, and the two across it 0.60 each on average. These counts move charge from anions to cations, so they compare only between sites with like neighbours, and to about 0.03 electron. In our tests an imbalance of under 0.2 electron followed the gradient poorly. In a few test crystals an s electron was worth about +3.6 mm/s of shift, and a p electron −0.4.", "The remaining notes are on the crystal's structure and ground state.", "Its volume ends 6% smaller than in the measured structure from which it began. The calculation leaves out thermal and zero-point expansion."]}, "run_times": {"this_property": ["r²SCAN+rVV10 single point with electric field gradients (54 atoms, 60 k-points): 12 s on 16 vCPUs (AMD EPYC).", "r²SCAN+rVV10 single point (54 atoms, 60 k-points): 51 s on 16 vCPUs (Intel Xeon).", "Together these used 17 vCPU-minutes."]}}